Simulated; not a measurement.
{"material": "CuAu(101) on Nb₂C(01−11) (anti-CdI₂ structure)", "family": "metal films on conducting carbides and nitrides", "design": {"metal": "CuAu(101)", "substrate": "Nb2C(01-11)"}, "interface": "CuAu(101) on Nb₂C(01−11) (anti-CdI₂ structure)", "metal_structure": "L1₀", "model": "A clean film on a clean face, at 0 K. It is strained to a common cell with at least six of its atoms to a layer, and never to a smaller one or a multiple of that, even where the two lattices match, so it usually meets the face at many different sites. The work of adhesion is the work to part them, or twice the metal's surface energy if that is less. The contact angle follows from it by the Young–Dupré equation.", "method": "r²SCAN+rVV10 with PAW at 450 eV, in the DFT code. The learned potential PET-MAD searched for the face's reconstruction and the film's placing, and DFT relaxed the lowest that it found, with the ceramic's lower half held and the film's outer layers rigid. There is no dipole correction. Each material's crystal and surface energy, and an insulator's band edges, were calculated once beforehand, and aren't among this design's timed runs.", "check_against_measurements": {"summary": "The work of adhesion was compared with published wetting, mostly read at second hand (Samsonov 1980, Xiao 1996, Nicholas 1998, Frage 2002, and others). Nearly all is of liquid drops, whose works were divided by 0.78, the median ratio of the liquids' measured tensions to the calculated surface energies. Only six pairs on these crystals were scored, too few for a verdict. Changes between Ag, Cu, Co and Ni on TiN were 0.89 J/m² off, against 1.68 for predicting none. The one change of substrate was 2.7 J/m² off, against a single doubtful angle for Co on ZrN, so the least change is supported only for a change of metal. On TiN and TiC, Ag, Cu, Co and Sn came out 0.5 to 1.2 J/m² too high. Pairs that reacted in the laboratory or were disputed were left out, though some are allowed here, such as Co on TiC. The angle was not scored, and the height is unchecked. Those six are all on the rock salt structure. Two that were found later, Cu on Mo₂C and Ag on Ti₂SnC, were missed by 0.1 and 0.2 J/m². The second was calculated to wet fully, so its value is just twice silver's surface energy. The other structures are unchecked, as are films of Sb, Bi and compounds.", "properties": {"work of adhesion": {"bar": "missed, with an error in a change of 1.30 J/m² where at most 0.45 was allowed, on 4 independent changes where 8 were needed", "least_change_taken_as_resolved": "1.5 J/m²"}}}, "warnings": ["The film is perfectly ordered, and none of its elements is let gather at a face. Its contact angle is only formal."], "work_of_adhesion_J_per_m2": 2.81, "work_to_part_J_per_m2": 2.93, "work_to_part_before_sides_relax_J_per_m2": 3.38, "work_to_part_by_PET_MAD_J_per_m2": 2.39, "contact_angle_degrees": 0, "metal_surface_energy_J_per_m2": 1.41, "ceramic_surface_energy_mean_of_both_faces_J_per_m2": 2.74, "first_layer_above_highest_ceramic_atom_angstrom": 2.16, "first_layer_to_nearest_ceramic_atom": {"Au–Nb": {"least_angstrom": 2.74, "mean_angstrom": 2.77}, "Au–C": {"least_angstrom": 2.71, "mean_angstrom": 3.02}, "Cu–Nb": {"least_angstrom": 2.55, "mean_angstrom": 2.75}, "Cu–C": {"least_angstrom": 2.05, "mean_angstrom": 3.01}}, "in_the_top_angstrom_of_a_cell_of_the_bare_face": "1 C and 2 Nb", "area_angstrom2": 53.1, "film_principal_strains": [0.034, -0.0051], "angle_as_laid_between_film_shortest_in_plane_bond_and_face_shortest_repeat_degrees": 31.1, "k_mesh": [4, 4, 1], "crystals": ["Nb₂C is indexed in P-3m1, with a = 3.127 Å, c = 4.972 Å, as DFT relaxed it. It started from the Materials Project's entry mp-2318, which PET-MAD relaxed first.", "CuAu is indexed in P4/mmm, with a = 2.845 Å, c = 3.533 Å, as DFT relaxed it. It started from the Crystallography Open Database's entry 9004223, which PET-MAD relaxed first."], "structure_relaxed_by_PET_MAD": {"cell_angstrom": [[-4.69, -5.661, 0.0], [4.69, -5.661, 0.0], [0.0, 0.0, 27.365]], "elements": ["Nb", "Nb", "Nb", "C", "C", "C", "Nb", "Nb", "Nb", "Nb", "Nb", "Nb", "C", "C", "C", "Nb", "Nb", "Nb", "Nb", "Nb", "Nb", "C", "C", "C", "Nb", "Nb", "Nb", "Nb", "Nb", "Nb", "C", "C", "C", "Nb", "Nb", "Nb", "Cu", "Cu", "Cu", "Cu", "Au", "Au", "Au", "Au", "Cu", "Cu", "Cu", "Cu", "Au", "Au", "Au", "Au", "Cu", "Cu", "Cu", "Cu", "Au", "Au", "Au", "Au", "Cu", "Cu", "Cu", "Cu", "Au", "Au", "Au", "Au"], "positions_angstrom": [[-0.0, -4.595, 5.521], [3.126, -4.595, 5.521], [-3.127, -4.595, 5.521], [-1.564, -3.123, 5.5], [1.563, -3.123, 5.5], [-0.0, -8.785, 5.5], [0.0, -1.643, 5.826], [-1.563, -7.304, 5.826], [1.564, -7.304, 5.826], [-1.563, -3.311, 7.8], [1.564, -3.311, 7.8], [0.0, -8.972, 7.8], [0.0, -1.775, 7.972], [-1.563, -7.437, 7.972], [1.564, -7.437, 7.972], [3.127, -5.909, 8.168], [-3.127, -5.909, 8.168], [0.0, -5.909, 8.168], [0.002, -1.988, 10.168], [-1.566, -7.651, 10.176], [1.563, -7.66, 10.182], [3.125, -6.128, 10.364], [-3.13, -6.133, 10.393], [-0.004, -6.13, 10.371], [-1.573, -4.607, 10.492], [1.559, -4.606, 10.485], [0.002, -10.266, 10.487], [3.11, -6.28, 12.524], [-3.134, -6.331, 12.597], [0.005, -6.287, 12.542], [-1.566, -4.78, 12.678], [1.557, -4.78, 12.73], [-0.015, -10.446, 12.672], [-0.003, -3.298, 12.862], [-1.582, -8.961, 12.88], [1.554, -9.05, 12.926], [-3.127, -10.822, 14.778], [-3.334, -13.344, 15.117], [1.456, -11.212, 15.316], [-3.272, -8.312, 15.148], [-1.092, -6.95, 15.001], [-0.547, -9.699, 15.372], [-0.801, -12.64, 15.061], [-0.956, -15.455, 15.339], [-5.019, -11.221, 17.415], [-0.326, -8.218, 17.445], [-0.323, -11.238, 17.453], [-0.335, -13.997, 17.437], [-2.614, -12.536, 17.435], [1.951, -9.709, 17.449], [2.038, -12.606, 17.458], [-2.693, -9.767, 17.322], [-2.168, -11.154, 19.649], [-2.168, -13.984, 19.649], [2.523, -11.154, 19.649], [-2.168, -8.323, 19.649], [-4.513, -12.569, 19.649], [0.178, -9.739, 19.649], [0.178, -12.569, 19.649], [-4.513, -9.739, 19.649], [-4.013, -11.154, 21.865], [0.678, -8.323, 21.865], [0.678, -11.154, 21.865], [0.678, -13.984, 21.865], [-1.668, -12.569, 21.865], [-1.668, -15.4, 21.865], [-1.668, -6.908, 21.865], [-1.668, -9.739, 21.865]]}, "structure_relaxed_by_DFT": {"cell_angstrom": [[-4.69, -5.661, 0.0], [4.69, -5.661, 0.0], [0.0, 0.0, 27.365]], "elements": ["Nb", "Nb", "Nb", "C", "C", "C", "Nb", "Nb", "Nb", "Nb", "Nb", "Nb", "C", "C", "C", "Nb", "Nb", "Nb", "Nb", "Nb", "Nb", "C", "C", "C", "Nb", "Nb", "Nb", "Nb", "Nb", "Nb", "C", "C", "C", "Nb", "Nb", "Nb", "Cu", "Cu", "Cu", "Cu", "Au", "Au", "Au", "Au", "Cu", "Cu", "Cu", "Cu", "Au", "Au", "Au", "Au", "Cu", "Cu", "Cu", "Cu", "Au", "Au", "Au", "Au", "Cu", "Cu", "Cu", "Cu", "Au", "Au", "Au", "Au"], "positions_angstrom": [[-0.0, -4.595, 5.521], [3.126, -4.595, 5.521], [-3.127, -4.595, 5.521], [-1.564, -3.123, 5.5], [1.563, -3.123, 5.5], [-0.0, -8.785, 5.5], [0.0, -1.643, 5.826], [-1.563, -7.304, 5.826], [1.564, -7.304, 5.826], [-1.563, -3.311, 7.8], [1.564, -3.311, 7.8], [0.0, -8.972, 7.8], [0.0, -1.775, 7.972], [-1.563, -7.437, 7.972], [1.564, -7.437, 7.972], [3.127, -5.909, 8.168], [-3.127, -5.909, 8.168], [0.0, -5.909, 8.168], [-0.001, -1.968, 10.156], [-1.566, -7.632, 10.167], [1.563, -7.633, 10.172], [3.128, -6.092, 10.344], [-3.131, -6.101, 10.374], [-0.009, -6.097, 10.357], [-1.578, -4.565, 10.498], [1.555, -4.566, 10.493], [0.004, -10.221, 10.496], [3.112, -6.212, 12.5], [-3.139, -6.266, 12.566], [-0.003, -6.215, 12.528], [-1.578, -4.73, 12.687], [1.553, -4.728, 12.726], [-0.017, -10.4, 12.679], [-0.014, -3.245, 12.849], [-1.596, -8.912, 12.881], [1.547, -8.991, 12.938], [-3.084, -10.729, 14.746], [-3.397, -13.234, 15.036], [1.407, -11.296, 15.302], [-3.346, -8.23, 15.079], [-1.127, -6.965, 14.97], [-0.507, -9.698, 15.308], [-0.909, -12.65, 15.045], [-0.98, -15.497, 15.272], [-5.034, -11.233, 17.341], [-0.346, -8.222, 17.373], [-0.347, -11.248, 17.374], [-0.355, -14.024, 17.361], [-2.626, -12.546, 17.376], [1.922, -9.715, 17.356], [2.026, -12.622, 17.407], [-2.7, -9.772, 17.223], [-2.138, -11.163, 19.536], [-2.138, -13.993, 19.536], [2.552, -11.163, 19.536], [-2.138, -8.332, 19.536], [-4.483, -12.578, 19.536], [0.207, -9.748, 19.536], [0.207, -12.578, 19.536], [-4.483, -9.748, 19.536], [-3.983, -11.163, 21.752], [0.707, -8.332, 21.752], [0.707, -11.163, 21.752], [0.707, -13.993, 21.752], [-1.638, -12.578, 21.752], [-1.638, -15.409, 21.752], [-1.638, -6.917, 21.752], [-1.638, -9.748, 21.752]]}, "work_of_adhesion_is_capped": "The calculated work to part is larger than the metal's own work of cohesion, so the work of adhesion is the latter. The work to part is the interface's, and a margin of under about 0.1 J/m² doesn't settle which would break first.", "run_times": ["search of a film's placings with PET-MAD (68 atoms): 36 s on 16 vCPUs (Intel Xeon).", "r²SCAN+rVV10 relaxation of a slab, 5 runs (32 to 68 atoms): 30 to 241 s each on 16 vCPUs (AMD EPYC, Intel Xeon)."]}